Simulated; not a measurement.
{"formula": "Zn3BeS4", "space_group": "I-42m", "property": "point defect", "of": {"defect": "Be vacancy"}, "method": {"name": "r²SCAN supercell at one k-point, searched from several starting structures in PBEsol, corrected for its size, and set against HSE06's band edges", "program": "VASP 6.6.1, with our DFT code for the band edges and the permittivity, and pydefect 0.10.1 for the correction", "known_error": "This sort of defect wasn't checked systematically, but donors' levels deeper than 0.1 eV were 0.4 eV from measured ones on average, and anion vacancies' 0.6 eV, and localised holes were up to 0.8 eV too deep; formation energies were 0.5 eV off for Schottky and Frenkel pairs, nearly all in halides, and a like calculation of neutral oxygen vacancies was 0.8 eV off."}, "notes": ["Charges from +4 to −2 were calculated, in a supercell of 48 atoms whose images lie 9.8 Å apart. There, at one mean-value k-point, away from Γ, VASP relaxed 32 defect structures with PBEsol, and then, with r²SCAN, the best at each charge that the defect held. A relaxation stops, often at its first step in the second functional, once it is predicted to gain under 4 meV more in the first or 8 meV in the second, and that gain is counted. One that runs out of steps may have up to 50 meV left. The size correction (after Kumagai and Oba) uses a static permittivity of 8.2 to 8.3 by axis.", "At a charge of 0 or above, the vacancy's holes can bond the anions around it in many ways. So further starting structures brought those anions together, or moved one towards the empty site. The most promising new structures, if any, were also relaxed in r²SCAN, and count where it finds them clearly lower. A still lower one isn't ruled out.", "The remaining notes are on the crystal's structure and ground state.", "The gap in r²SCAN is typically 20 to 30% too narrow, by our tests."], "caution": "Some of these results are doubtful; see the notes after them.", "values": {"host_band_gap_eV": 4.0, "stable_charges": [2, 0, -1, -2], "further_charges_may_be_stable": true, "transition_levels": [{"charges": "+2/0", "above_valence_band_eV": 0.5, "below_conduction_band_eV": 3.5}, {"charges": "0/-1", "above_valence_band_eV": null, "below_conduction_band_eV": null}, {"charges": "-1/-2", "above_valence_band_eV": 1.38, "below_conduction_band_eV": 2.62, "kind": "hole localised at the defect"}], "formation_energy_with_fermi_level_at_valence_band_top_eV": {"+4": 2.32, "+3": 1.69, "+2": 1.6, "0": 2.59, "-1": 3.37, "-2": 4.75}, "formation_energy_with_fermi_level_in_mid_gap_eV": 0.75, "growth_for_these_energies": {"favours_the_defect": "most", "chemical_potentials_from_elements_at_0_K_eV": {"Be": -2.44}, "in_equilibrium_with": ["the phases into which the crystal would decompose, in its place", "elemental S", "solid BeS from the Materials Project"]}, "opposite_growth": {"chemical_potentials_from_elements_at_0_K_eV": {"Be": -0.48}, "in_equilibrium_with": ["the phases into which the crystal would decompose, in its place", "elemental Zn", "solid BeS from the Materials Project", "solid ZnS from the Materials Project"], "adds_to_formation_energy_eV": 1.96}, "unpaired_electrons": {"+2": 0, "0": 0, "-1": 1, "-2": 0}}, "structure": {"cell": {"a": 5.262, "c": 10.485}, "sites": [["Zn", "2a", 0, 0, 0], ["Zn", "4d", 0, 0.5, 0.25], ["Be", "2b", 0, 0, 0.5], ["S", "8i", 0.2329, 0.2329, 0.382]], "relaxed_in": "r²SCAN", "starting_structure": "a calculated one from the Alexandria database"}, "ground_state": {"method": "r²SCAN", "program": "our DFT code", "energy_above_hull_meV_per_atom": 12, "magnetic_order": "none"}, "notes_on_the_results": {"notes": ["Aligned by the mean electrostatic potential, HSE06's valence-band top lies 0.46 eV below r²SCAN's, and its conduction-band bottom 0.16 eV above r²SCAN's, whose gap is 3.38 eV with the supercell's settings. Unless it is said below, a deep level stays put while those edges move, so its depth changes by that edge's shift.", "The level (+2/0) takes more than one electron at once, and there the charge +1 lies at most 0.50 eV higher (which is what a free hole adds to the charge of 0), so the size of any negative U isn't known. The level (0/−1) isn't settled, since if the localised hole comes out too deep, it comes out too near the valence band. The crossing (0/−2) doesn't depend on that, and lies 1.08 eV above the valence-band top. At the level (−1/−2) the hole is localised on a single S (one with 3 Zn neighbours). Its energy is taken from the orbital that it empties, in the distorted cell with that orbital filled, since r²SCAN would spread it out, and moves with the valence-band top from r²SCAN to HSE06. In our tests holes that spread this far over their neighbours came out 0.2 to 0.3 eV too deep in a cell of the usual size.", "At a charge of −2, its 4 nearest S (at first 2.13 Å away) move about 0.05 Å outwards. At a charge of 0, its 4 nearest S (at first 2.13 Å away) move by up to 0.1 Å outwards and 0.4 Å inwards, and two S have formed a bond of 2.11 Å. At a charge of +2, one S atom nearby moves 1.9 Å, into the empty site, and then has 2 S at 2.09 Å. At a charge of −1 the defect has the localised hole. 52% of its orbital is on one S, with 7% on another S nearby. The first S's 3 bonds to Zn, of 2.26 Å, lengthen by 0.06 Å. The S moves 0.22 Å relative to those neighbours.", "At a charge of +4 it or the atoms near it can rearrange, but the best such structure that was found misses being stable by 0.72 eV where it comes nearest: one S atom nearby moves 2.1 Å, into the empty site, and then has 3 S at 2.08 to 2.14 Å.", "These energies put the crystal 12 meV per atom above its competing phases of other formulas, which is within the functional's error, so it is taken as level with them, which narrows the chemical potentials' range or fixes them.", "The following capture's numbers are only for information, and aren't settled, since the carrier is loosely trapped, and in GaN such a one's emission came out 0.8 eV too low. At a charge of −1 the defect can capture an electron from the conduction-band bottom, which frees 2.62 eV. The atoms then move, by 2.6 amu^½ Å in mass-weighted distance, and give 0.34 eV to phonons, so the emission peaks at 2.28 eV. Of that relaxation, 0.12 eV is the correction for the cell's size, mostly for the ions' polarisation beyond it. The motion and its forces are only those within the cell. By the forces that set off that motion, the phonons' mean energy is 27 meV, and so the Huang–Rhys factor is 13. That makes the band 0.23 eV wide at half its height in the cold, and 0.33 eV at 300 K. The two states' parabolas cross 3.8 eV up, which is the classical barrier to capture without light. Any error in HSE06's gap passes into these energies.", "These numbers aren't settled, and are only for information. Counted from the valence-band top, the runs put the level (0/−1) at 0.78 eV.", "With the Fermi level less than 1.63 eV below the conduction-band bottom its energy is below zero, so it would form until it had pushed the Fermi level back.", "The size correction reaches 3.1 eV, so the energy at a charge of +4 and +3 is less sure. The charge −1 is stable by only 0.30 eV, which is within this method's error, so it may not be stable at all. Only the nearest neighbours are listed, so longer bonds may be left out. HSE06 often makes so wide a gap too narrow, by a few tenths of an eV or, in the widest, by over 2 eV, so levels may lie further from one edge or both than is given, and one just inside the true gap may be missed. The edges' error also passes into the formation energies of charged states, and of those with a shallow or localised carrier."]}, "run_times": {"this_property": ["Our DFT code, r²SCAN single point (8 atoms, 75 k-points): 5 s on 4 vCPUs (AMD EPYC).", "Our DFT code, HSE06 single point with band energies (8 atoms, 32 k-points, bands at 1 k-point): 16 s on 16 vCPUs (AMD EPYC).", "Our DFT code, r²SCAN single point with band energies (8 atoms, 147 k-points, bands at 4 k-points): 6 s on 4 vCPUs (AMD EPYC).", "Our DFT code, r²SCAN DFPT Γ-point phonons, permittivity and Born charges with their ground state (8 atoms, 75 k-points, further k-points of its own for the field's response): 39 s on 4 vCPUs (AMD EPYC).", "pydefect, finite-size charge corrections, 41 runs: 1 to 5 s each on 4 vCPUs (AMD EPYC), summing to 2.0 min.", "Its runs, timed or not, include those on the perfect crystal, and any on an element, but not those behind its hull of competing phases."]}}